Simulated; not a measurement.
{"formula": "Ba3SrRu2O9", "space_group": "C2/c", "property": "infrared spectrum", "method": {"name": "r²SCAN, from the harmonic vibrations at Γ and the Born charges, with those charges from Berry phases, and with the electronic permittivity in HSE06", "program": "dft", "known_error": "In our tests of r²SCAN on 200 measured infrared and Raman lines of 41 crystals, half of the frequencies were within 1.6% and nine in ten within 7%, soft ones worst, but no intensity was compared with a measurement; none of those tests was on a magnet."}, "notes": ["In our tests HSE06's electronic permittivity was 5% below the measured one in MnO, and 7 to 25% below PBEsol+U's in four oxides.", "By symmetry, the optical modes are 20Ag + 22Bg, seen in Raman spectra alone; and 22Au + 23Bu, seen in infrared spectra alone.", "Only a few kinds of bond are examined in naming a mode's motion, so it may also stretch others.", "The lines are at their harmonic, transverse frequencies. Stability away from Γ wasn't calculated. Intensities are areas, averaged over directions and for a mole of the formula as it's written. A relative one has the largest as 100, and is null where symmetry forbids the line. Brackets give the direction of the field that is absorbed. Only the main shares of the kinetic energy are given.", "The remaining notes are on the crystal's structure and ground state.", "r²SCAN can choose the wrong magnetic order, or give one to a crystal that really has none."], "caution": "Some of these results are doubtful; see the notes after them.", "values": {"infrared_active_lines": 45, "strongest_line_cm-1": 639, "its_intensity_km_per_mol": 2212, "total_intensity_km_per_mol": 12752, "highest_polar_longitudinal_frequency_cm-1": 765, "lines": [{"frequency_cm-1": 34, "symmetry": "Bg", "relative_intensity": null, "raman_active": true, "kinetic_energy": "O 90%", "motion": "turns Ru₂O₉ groups"}, {"frequency_cm-1": 35, "symmetry": "Bu (⊥ b)", "relative_intensity": 2, "raman_active": false, "kinetic_energy": "O 38%, Ba 34%, Ru 16%"}, {"frequency_cm-1": 38, "symmetry": "Bg", "relative_intensity": null, "raman_active": true, "kinetic_energy": "Ba 59%, O 31%"}, {"frequency_cm-1": 42, "symmetry": "Au (∥ b)", "relative_intensity": 0, "raman_active": false, "kinetic_energy": "Ba 48%, O 26%"}, {"frequency_cm-1": 48, "symmetry": "Bg", "relative_intensity": null, "raman_active": true, "kinetic_energy": "Ba 85%"}, {"frequency_cm-1": 51, "symmetry": "Ag", "relative_intensity": null, "raman_active": true, "kinetic_energy": "Ba 73%"}, {"frequency_cm-1": 57, "symmetry": "Bu (⊥ b)", "relative_intensity": 5, "raman_active": false, "kinetic_energy": "O 52%, Ba 39%"}, {"frequency_cm-1": 66, "symmetry": "Bu (⊥ b)", "relative_intensity": 4, "raman_active": false, "kinetic_energy": "Ba 52%, O 41%"}, {"frequency_cm-1": 67, "symmetry": "Ag", "relative_intensity": null, "raman_active": true, "kinetic_energy": "Ba 89%"}, {"frequency_cm-1": 69, "symmetry": "Bg", "relative_intensity": null, "raman_active": true, "kinetic_energy": "Ba 49%, O 35%, Ru 16%"}, {"frequency_cm-1": 74, "symmetry": "Bu (⊥ b)", "relative_intensity": 5, "raman_active": false, "kinetic_energy": "Ba 70%, O 16%"}, {"frequency_cm-1": 83, "symmetry": "Bg", "relative_intensity": null, "raman_active": true, "kinetic_energy": "Ba 92%"}, {"frequency_cm-1": 83, "symmetry": "Ag", "relative_intensity": null, "raman_active": true, "kinetic_energy": "Ba 75%, O 16%"}, {"frequency_cm-1": 85, "symmetry": "Au (∥ b)", "relative_intensity": 0, "raman_active": false, "kinetic_energy": "Ba 93%"}, {"frequency_cm-1": 87, "symmetry": "Au (∥ b)", "relative_intensity": 0, "raman_active": false, "kinetic_energy": "Ba 94%"}, {"frequency_cm-1": 91, "symmetry": "Bg", "relative_intensity": null, "raman_active": true, "kinetic_energy": "Ba 72%, O 23%"}, {"frequency_cm-1": 91, "symmetry": "Ag", "relative_intensity": null, "raman_active": true, "kinetic_energy": "Ba 92%"}, {"frequency_cm-1": 92, "symmetry": "Bu (⊥ b)", "relative_intensity": 0, "raman_active": false, "kinetic_energy": "Ba 55%, O 31%"}, {"frequency_cm-1": 102, "symmetry": "Au (∥ b)", "relative_intensity": 19, "raman_active": false, "kinetic_energy": "Ba 55%, O 25%, Ru 16%"}, {"frequency_cm-1": 106, "symmetry": "Bu (⊥ b)", "relative_intensity": 5, "raman_active": false, "kinetic_energy": "Ba 75%, O 18%"}, {"frequency_cm-1": 109, "symmetry": "Au (∥ b)", "relative_intensity": 3, "raman_active": false, "kinetic_energy": "Ba 47%, O 32%"}, {"frequency_cm-1": 109, "symmetry": "Ag", "relative_intensity": null, "raman_active": true, "kinetic_energy": "O 48%, Ba 34%, Ru 18%"}, {"frequency_cm-1": 109, "symmetry": "Bg", "relative_intensity": null, "raman_active": true, "kinetic_energy": "Ba 55%, O 25%, Ru 20%"}, {"frequency_cm-1": 117, "symmetry": "Ag", "relative_intensity": null, "raman_active": true, "kinetic_energy": "O 59%, Ba 22%, Ru 19%"}, {"frequency_cm-1": 120, "symmetry": "Bu (⊥ b)", "relative_intensity": 13, "raman_active": false, "kinetic_energy": "Ba 51%, Ru 21%, O 20%"}, {"frequency_cm-1": 121, "symmetry": "Bg", "relative_intensity": null, "raman_active": true, "kinetic_energy": "Ba 50%, Ru 31%, O 19%"}, {"frequency_cm-1": 136, "symmetry": "Bg", "relative_intensity": null, "raman_active": true, "kinetic_energy": "Ru 46%, O 35%, Ba 19%", "motion": "shifts Ru₂O₉ groups"}, {"frequency_cm-1": 146, "symmetry": "Au (∥ b)", "relative_intensity": 0, "raman_active": false, "kinetic_energy": "O 39%, Sr 39%, Ru 22%", "motion": "bends Ru₂O₉ groups"}, {"frequency_cm-1": 147, "symmetry": "Ag", "relative_intensity": null, "raman_active": true, "kinetic_energy": "O 82%", "motion": "bends Ru₂O₉ groups"}, {"frequency_cm-1": 149, "symmetry": "Au (∥ b)", "relative_intensity": 0, "raman_active": false, "kinetic_energy": "O 64%, Sr 23%", "motion": "bends Ru₂O₉ groups"}, {"frequency_cm-1": 160, "symmetry": "Ag", "relative_intensity": null, "raman_active": true, "kinetic_energy": "O 82%, Ru 17%", "motion": "bends Ru₂O₉ groups"}, {"frequency_cm-1": 168, "symmetry": "Au (∥ b)", "relative_intensity": 2, "raman_active": false, "kinetic_energy": "O 66%, Sr 25%", "motion": "bends Ru₂O₉ groups"}, {"frequency_cm-1": 171, "symmetry": "Bu (⊥ b)", "relative_intensity": 1, "raman_active": false, "kinetic_energy": "Sr 72%, O 23%"}, {"frequency_cm-1": 176, "symmetry": "Bu (⊥ b)", "relative_intensity": 9, "raman_active": false, "kinetic_energy": "Sr 48%, O 34%"}, {"frequency_cm-1": 177, "symmetry": "Au (∥ b)", "relative_intensity": 0, "raman_active": false, "kinetic_energy": "Sr 50%, O 44%"}, {"frequency_cm-1": 191, "symmetry": "Bu (⊥ b)", "relative_intensity": 16, "raman_active": false, "kinetic_energy": "Sr 54%, O 31%"}, {"frequency_cm-1": 193, "symmetry": "Au (∥ b)", "relative_intensity": 13, "raman_active": false, "kinetic_energy": "Sr 64%, O 24%"}, {"frequency_cm-1": 201, "symmetry": "Ag", "relative_intensity": null, "raman_active": true, "kinetic_energy": "Ru 74%, O 26%", "motion": "bends Ru₂O₉ groups"}, {"frequency_cm-1": 201, "symmetry": "Bg", "relative_intensity": null, "raman_active": true, "kinetic_energy": "O 76%, Ru 17%", "motion": "bends Ru₂O₉ groups"}, {"frequency_cm-1": 218, "symmetry": "Bu (⊥ b)", "relative_intensity": 11, "raman_active": false, "kinetic_energy": "Sr 52%, O 40%"}, {"frequency_cm-1": 231, "symmetry": "Bg", "relative_intensity": null, "raman_active": true, "kinetic_energy": "O 96%", "motion": "bends Ru₂O₉ groups"}, {"frequency_cm-1": 233, "symmetry": "Bu (⊥ b)", "relative_intensity": 0, "raman_active": false, "kinetic_energy": "O 99%", "motion": "bends Ru₂O₉ groups"}, {"frequency_cm-1": 236, "symmetry": "Au (∥ b)", "relative_intensity": 0, "raman_active": false, "kinetic_energy": "Ru 49%, Sr 33%, O 17%"}, {"frequency_cm-1": 241, "symmetry": "Bg", "relative_intensity": null, "raman_active": true, "kinetic_energy": "Ru 54%, O 45%", "motion": "bends Ru₂O₉ groups"}, {"frequency_cm-1": 256, "symmetry": "Bu (⊥ b)", "relative_intensity": 0, "raman_active": false, "kinetic_energy": "Ru 50%, O 35%", "motion": "bends Ru₂O₉ groups"}, {"frequency_cm-1": 256, "symmetry": "Ag", "relative_intensity": null, "raman_active": true, "kinetic_energy": "Ru 53%, O 47%", "motion": "bends Ru₂O₉ groups"}, {"frequency_cm-1": 267, "symmetry": "Au (∥ b)", "relative_intensity": 0, "raman_active": false, "kinetic_energy": "Ru 41%, O 40%, Sr 19%", "motion": "bends Ru₂O₉ groups"}, {"frequency_cm-1": 288, "symmetry": "Bu (⊥ b)", "relative_intensity": 0, "raman_active": false, "kinetic_energy": "O 91%", "motion": "bends Ru₂O₉ groups"}, {"frequency_cm-1": 290, "symmetry": "Au (∥ b)", "relative_intensity": 2, "raman_active": false, "kinetic_energy": "O 91%", "motion": "bends Ru₂O₉ groups"}, {"frequency_cm-1": 306, "symmetry": "Au (∥ b)", "relative_intensity": 0, "raman_active": false, "kinetic_energy": "O 83%", "motion": "bends Ru₂O₉ groups"}, {"frequency_cm-1": 308, "symmetry": "Ag", "relative_intensity": null, "raman_active": true, "kinetic_energy": "O 93%", "motion": "bends Ru₂O₉ groups"}, {"frequency_cm-1": 308, "symmetry": "Bg", "relative_intensity": null, "raman_active": true, "kinetic_energy": "O 93%", "motion": "bends Ru₂O₉ groups"}, {"frequency_cm-1": 309, "symmetry": "Bu (⊥ b)", "relative_intensity": 3, "raman_active": false, "kinetic_energy": "O 92%", "motion": "bends Ru₂O₉ groups"}, {"frequency_cm-1": 312, "symmetry": "Ag", "relative_intensity": null, "raman_active": true, "kinetic_energy": "O 90%", "motion": "bends Ru₂O₉ groups"}, {"frequency_cm-1": 318, "symmetry": "Bg", "relative_intensity": null, "raman_active": true, "kinetic_energy": "O 95%", "motion": "bends Ru₂O₉ groups"}, {"frequency_cm-1": 339, "symmetry": "Bu (⊥ b)", "relative_intensity": 34, "raman_active": false, "kinetic_energy": "O 79%, Ru 20%", "motion": "bends Ru₂O₉ groups"}, {"frequency_cm-1": 357, "symmetry": "Bg", "relative_intensity": null, "raman_active": true, "kinetic_energy": "O 87%", "motion": "bends Ru₂O₉ groups"}, {"frequency_cm-1": 365, "symmetry": "Ag", "relative_intensity": null, "raman_active": true, "kinetic_energy": "O 84%, Ru 16%", "motion": "bends Ru₂O₉ groups"}, {"frequency_cm-1": 366, "symmetry": "Au (∥ b)", "relative_intensity": 3, "raman_active": false, "kinetic_energy": "O 85%", "motion": "bends Ru₂O₉ groups"}, {"frequency_cm-1": 368, "symmetry": "Bu (⊥ b)", "relative_intensity": 7, "raman_active": false, "kinetic_energy": "O 84%, Ru 15%", "motion": "bends Ru₂O₉ groups"}, {"frequency_cm-1": 369, "symmetry": "Au (∥ b)", "relative_intensity": 2, "raman_active": false, "kinetic_energy": "O 92%", "motion": "bends Ru₂O₉ groups"}, {"frequency_cm-1": 373, "symmetry": "Ag", "relative_intensity": null, "raman_active": true, "kinetic_energy": "O 94%", "motion": "bends Ru₂O₉ groups"}, {"frequency_cm-1": 373, "symmetry": "Bg", "relative_intensity": null, "raman_active": true, "kinetic_energy": "O 91%", "motion": "bends Ru₂O₉ groups"}, {"frequency_cm-1": 393, "symmetry": "Bu (⊥ b)", "relative_intensity": 2, "raman_active": false, "kinetic_energy": "O 99%", "motion": "stretches Ru–O antisymmetrically"}, {"frequency_cm-1": 394, "symmetry": "Bg", "relative_intensity": null, "raman_active": true, "kinetic_energy": "O 99%", "motion": "stretches Ru–O antisymmetrically"}, {"frequency_cm-1": 425, "symmetry": "Au (∥ b)", "relative_intensity": 0, "raman_active": false, "kinetic_energy": "O 100%", "motion": "stretches Ru–O antisymmetrically"}, {"frequency_cm-1": 425, "symmetry": "Ag", "relative_intensity": null, "raman_active": true, "kinetic_energy": "O 100%", "motion": "stretches Ru–O antisymmetrically"}, {"frequency_cm-1": 458, "symmetry": "Ag", "relative_intensity": null, "raman_active": true, "kinetic_energy": "O 86%", "motion": "stretches Ru–O"}, {"frequency_cm-1": 459, "symmetry": "Au (∥ b)", "relative_intensity": 35, "raman_active": false, "kinetic_energy": "O 85%", "motion": "stretches Ru–O"}, {"frequency_cm-1": 484, "symmetry": "Bg", "relative_intensity": null, "raman_active": true, "kinetic_energy": "O 86%", "motion": "stretches Ru–O"}, {"frequency_cm-1": 484, "symmetry": "Bu (⊥ b)", "relative_intensity": 36, "raman_active": false, "kinetic_energy": "O 85%", "motion": "stretches Ru–O"}, {"frequency_cm-1": 489, "symmetry": "Bu (⊥ b)", "relative_intensity": 77, "raman_active": false, "kinetic_energy": "O 83%, Ru 16%", "motion": "stretches Ru–O"}, {"frequency_cm-1": 549, "symmetry": "Bg", "relative_intensity": null, "raman_active": true, "kinetic_energy": "O 86%", "motion": "stretches Ru–O"}, {"frequency_cm-1": 551, "symmetry": "Ag", "relative_intensity": null, "raman_active": true, "kinetic_energy": "O 89%", "motion": "stretches Ru–O symmetrically"}, {"frequency_cm-1": 553, "symmetry": "Au (∥ b)", "relative_intensity": 0, "raman_active": false, "kinetic_energy": "O 89%", "motion": "stretches Ru–O symmetrically"}, {"frequency_cm-1": 628, "symmetry": "Au (∥ b)", "relative_intensity": 0, "raman_active": false, "kinetic_energy": "O 92%", "motion": "stretches Ru–O antisymmetrically"}, {"frequency_cm-1": 629, "symmetry": "Bu (⊥ b)", "relative_intensity": 4, "raman_active": false, "kinetic_energy": "O 92%", "motion": "stretches Ru–O antisymmetrically"}, {"frequency_cm-1": 631, "symmetry": "Ag", "relative_intensity": null, "raman_active": true, "kinetic_energy": "O 92%", "motion": "stretches Ru–O antisymmetrically"}, {"frequency_cm-1": 634, "symmetry": "Bu (⊥ b)", "relative_intensity": 96, "raman_active": false, "kinetic_energy": "O 88%", "motion": "stretches Ru–O antisymmetrically"}, {"frequency_cm-1": 634, "symmetry": "Bg", "relative_intensity": null, "raman_active": true, "kinetic_energy": "O 93%", "motion": "stretches Ru–O antisymmetrically"}, {"frequency_cm-1": 639, "symmetry": "Au (∥ b)", "relative_intensity": 100, "raman_active": false, "kinetic_energy": "O 89%", "motion": "stretches Ru–O antisymmetrically"}, {"frequency_cm-1": 640, "symmetry": "Bg", "relative_intensity": null, "raman_active": true, "kinetic_energy": "O 88%", "motion": "stretches Ru–O antisymmetrically"}, {"frequency_cm-1": 642, "symmetry": "Ag", "relative_intensity": null, "raman_active": true, "kinetic_energy": "O 89%", "motion": "stretches Ru–O antisymmetrically"}, {"frequency_cm-1": 695, "symmetry": "Bu (⊥ b)", "relative_intensity": 63, "raman_active": false, "kinetic_energy": "O 97%", "motion": "stretches Ru–O symmetrically"}, {"frequency_cm-1": 755, "symmetry": "Au (∥ b)", "relative_intensity": 0, "raman_active": false, "kinetic_energy": "O 93%", "motion": "stretches Ru–O symmetrically"}, {"frequency_cm-1": 771, "symmetry": "Bg", "relative_intensity": null, "raman_active": true, "kinetic_energy": "O 93%", "motion": "stretches Ru–O symmetrically"}, {"frequency_cm-1": 778, "symmetry": "Ag", "relative_intensity": null, "raman_active": true, "kinetic_energy": "O 94%", "motion": "stretches Ru–O symmetrically"}]}, "structure": {"cell": {"a": 5.999, "b": 10.322, "c": 15.073, "beta": 92.1}, "sites": [["Ba", "4e", 0, 0.0071, 0.25], ["Ba", "8f", 0.01, 0.3346, 0.6025], ["Sr", "4a", 0, 0, 0], ["Ru", "8f", 0.0224, 0.3333, 0.1608], ["O", "4e", 0, 0.485, 0.25], ["O", "8f", 0.0492, 0.1759, 0.0995], ["O", "8f", 0.1785, 0.4057, 0.4241], ["O", "8f", 0.222, 0.2613, 0.2638], ["O", "8f", 0.2249, 0.0935, 0.8908]], "relaxed_in": "r²SCAN", "starting_structure": "a calculated one from the Materials Project"}, "ground_state": {"method": "r²SCAN", "program": "dft", "energy_above_hull_meV_per_atom": 0, "magnetic_order": "antiferromagnetic"}, "notes_on_the_results": {"notes": ["Those differ slightly, which adds to the error of any difference between the runs, and can by itself fail a check.", "The second strongest line, at 634 cm⁻¹, is 96% as strong as the strongest, so a small error could make them change places.", "The Born charges, as means over directions and each element's atoms, are 2.78 for Ba, 3.53 for Sr, 4.47 for Ru and −2.31 for O. A line's dipole needn't follow from the mean Born charges, since their principal values run from 1.62 to 3.14 for Ba and from −4.12 to −1.27 for O.", "The remaining notes are on the crystal's structure and ground state.", "Without a U, the gap in r²SCAN of a compound with moments on an open d shell can be several times too narrow.", "The ground state leaves out spin–orbit coupling, which is strong on Ru, and can change or remove the moments, and with them the order and any gap."]}, "run_times": {"this_property": ["r²SCAN finite-difference Γ-point phonons with their ground state (30 atoms, 48 k-points, spin-polarised): 49 min on 16 vCPUs (Intel Xeon).", "r²SCAN single point with Berry-phase polarisation, 48 runs (30 atoms, 147 k-points, spin-polarised): 2.2 to 4.7 min each on 16 vCPUs (Intel Xeon), summing to 2.6 h.", "HSE06 single point (30 atoms, 24 k-points, spin-polarised): 3.2 min on 16 vCPUs (Intel Xeon).", "HSE06 DFPT permittivity and Born charges with their ground state (30 atoms, 24 k-points, further k-points of its own for the field's response, spin-polarised): 25 min on 32 vCPUs (Intel Xeon).", "r²SCAN finite-difference Γ-point phonons with their ground state (30 atoms, 243 k-points, spin-polarised): 7.8 h on 16 vCPUs (Intel Xeon).", "Together these used 193 vCPU-hours."]}}